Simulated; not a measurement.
{"formula": "HgBeTe2", "space_group": "Pmc2_1", "property": "refractive index and optical absorption", "method": {"name": "r²SCAN+rVV10 by independent particles, moved to HSE06's gap, without excitons, local fields, phonons or spin–orbit coupling", "program": "dft", "known_error": "In our tests on 54 crystals with direct gaps over 1.2 eV, it missed the refractive index measured below the gap by 3% on average, while Abbe numbers were about a quarter too high, and absorption near the edge was often only half the measured."}, "notes": ["If p, d or f levels of Hg and Te form a band edge, spin–orbit coupling mixes them, which can shrink the spread between polarisations.", "The onsets share the error of HSE06's gap. In our tests on 150 semiconductors to which it gave 1 to 4 eV, HSE06 missed the measured gap by 0.3 eV on average, and was up to about 1 eV too narrow in ionic ones.", "The remaining notes are on the crystal's structure and ground state.", "Without spin–orbit coupling, a narrow gap in r²SCAN+rVV10 of a compound of Sb, Te, Hg or Tl can be too wide as well as too narrow.", "With spin–orbit coupling a gap in r²SCAN+rVV10 is usually too narrow, so it needn't be nearer the real one than the gap without."], "caution": "Some of these results are doubtful; see the notes after them.", "values": {"refractive_index_at_long_wavelengths": 2.97, "electronic_permittivity": 8.84, "refractive_index_at_589_nm": 3.54, "refractive_index_at_589_nm_by_polarisation": {"along a": 3.5, "along b": 3.57, "along c": 3.55}, "birefringence_at_long_wavelengths": 0.129, "birefringence_at_589_nm": 0.07, "abbe_number": null, "onset_of_direct_absorption_at_1_per_μm_eV": 1.73, "onset_above_band_gap_eV": 0.36, "onset_of_direct_absorption_at_10_per_μm_eV": 2.54, "direct_absorption_at_589_nm_per_μm": 4.9, "efficiency_of_an_ideal_solar_cell_0.5_μm_thick_by_direct_absorption_percent": 22.9}, "structure": {"cell": {"a": 4.214, "b": 7.481, "c": 7.079}, "sites": [["Hg", "2a", 0, 0.1721, 0], ["Be", "2b", 0.5, 0.343, 0.4889], ["Te", "2a", 0, 0.19, 0.3944], ["Te", "2b", 0.5, 0.3668, 0.8352]], "relaxed_in": "r²SCAN+rVV10", "starting_structure": "a calculated one from the Alexandria database"}, "ground_state": {"method": "r²SCAN+rVV10", "program": "dft", "energy_above_hull_meV_per_atom": 36, "magnetic_order": "none"}, "notes_on_the_results": {"notes": ["Every transition is moved up by 0.40 eV, which makes the least direct gap 1.50 eV, as in HSE06. The band gap in HSE06 is 1.37 eV, and without phonons nothing is absorbed between the two.", "The transition across r²SCAN+rVV10's least direct gap, at Γ, is allowed: its Kane energy 2|p|²/m is 2.64 eV, as a mean over polarisations (7.9 along a, 0.00 along b and 0.00 along c).", "Some polarisation reaches 1 per μm at 1.53 eV, and at 1.97 eV all of them do, a spread of 0.44 eV. By axis, it is first reached at 1.53 eV along a, 1.87 eV along b and 1.97 eV along c.", "Up to 8 eV, the mean ε₂, smoothed, has peaks of 15 at 3.6 eV and 13 at 5.7 eV.", "Light of 589 nm lies above the direct gap, so the index there is the real part of a complex one, which we haven't tested and which can change fast with the wavelength. The mean index rises by 0.2609 from 656 to 486 nm, for an Abbe number of 9.7, which doesn't count, since the crystal absorbs at or near those wavelengths.", "Sunlight (AM1.5G) offers 34.1 mA/cm² above the band gap of 1.37 eV, of which a film 500 nm thick on a mirror, with no reflection at its front, absorbs 23.4 by direct transitions. With only the radiative loss of a perfect absorber with that gap, a film's efficiency would be 22.9%.", "Spin–orbit coupling, which is left out, narrows the least direct gap by 0.22 eV, and may move the onsets by as much. The absorption at 589 nm could then be much stronger."]}, "run_times": {"this_property": ["HSE06 single point with band energies (8 atoms, 72 k-points, bands at 4 k-points): 37 s on 16 vCPUs (AMD EPYC).", "r²SCAN+rVV10 single point with independent-particle optics, 2 runs (8 atoms, 160 k-points): 41 s (1 k-point for the optics, 13 empty bands) and 6.0 min (41 empty bands) on 4 vCPUs (AMD EPYC).", "Together these used 37 vCPU-minutes."]}}